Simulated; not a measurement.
{"formula": "Sr3Ru4Ga4", "space_group": "I-43m", "property": "relaxed structure and formation energy", "method": {"name": "r²SCAN", "program": "dft", "known_error": "On alloys and other crystals with few anions or none in our tests, it missed measured formation enthalpies by 0.05 eV per atom and volumes by 1.5% on average. Its competing phases and elements may have used any of our builds. Put on one zero, their energies agreed within 0.13 meV per atom in nine of ten, but about one magnetic run in fifty ended in another state."}, "notes": ["A learned potential took the relaxation's first steps, and DFT finished it. No distortion of lower symmetry was looked for, except any that an order of spins or orbitals brings, so the crystal may be unstable against one.", "The hull is built from a list of measured and predicted phases of these elements, in the same method. Most of those were relaxed by a learned potential and then loosely by DFT, which in a few left the potential's cell as it was.", "In our tests the cohesive energies of 22 transition metals missed by 0.4 eV per atom on average, and a compound carries its elements' errors in proportion.", "The states at the Fermi level are averaged over about 0.1 eV.", "The formation energy is relative to fcc Sr (ferromagnetic in r²SCAN, unlike the real metal; the moments lower that metal by about 8 meV per Sr atom), hcp Ru and α-Ga.", "Our list of phases has no other structure of this formula, so none was compared."], "structure": {"cell": {"a": 7.773}, "sites": [["Sr", "6b", 0, 0.5, 0.5], ["Ru", "8c", 0.12, 0.12, 0.12], ["Ga", "8c", 0.3044, 0.3044, 0.3044]], "relaxed_in": "r²SCAN", "before_relaxation": {"source": "a calculated one from the Open Quantum Materials Database", "space_group": "I-43m", "cell": {"a": 7.828}, "sites": [["Sr", "6b", 0, 0.5, 0.5], ["Ru", "8c", 0.1199, 0.1199, 0.1199], ["Ga", "8c", 0.3041, 0.3041, 0.3041]]}}, "values": {"formation_energy_eV_per_atom": -0.341, "energy_above_hull_meV_per_atom": 6, "cohesive_energy_eV_per_atom": 4.15, "band_gap_eV": 0.0, "states_at_fermi_level_per_eV_per_atom": 0.3, "unenhanced_sommerfeld_coefficient_mJ_per_K2_per_mol_of_atoms": 0.72, "density_g_per_cm3": 6.69, "volume_Å3_per_atom": 21.35, "magnetic_order": "none", "dimensions_of_bonding": 3, "is_polar": false, "nearest_neighbours_Å": {"Ru–Ga": 2.48, "Sr–Ga": 3.2}, "neighbours": {"Sr": "8 Ga (4 at 3.20 and 4 at 3.68 Å), 4 Ru at 3.23 Å and 4 Sr at 3.89 Å", "Ru": "4 Ga (1 at 2.48 and 3 at 2.59 Å), 3 Ru at 2.64 Å and 3 Sr at 3.23 Å", "Ga": "4 Ru (1 at 2.48 and 3 at 2.59 Å) and 6 Sr (3 at 3.20 and 3 at 3.68 Å)"}, "lowest_mixture_of_other_formulas": [{"formula": "Ru", "share_of_atoms": 0.364}, {"formula": "SrGa2", "space_group": "P6/mmm", "share_of_atoms": 0.333, "formation_energy_eV_per_atom": -0.602, "structure_is_from": "the Materials Project"}, {"formula": "Sr8Ga7", "space_group": "P2_13", "share_of_atoms": 0.303, "formation_energy_eV_per_atom": -0.481, "structure_is_from": "the Materials Project"}], "energy_above_that_mixture_meV_per_atom": 6}, "notes_on_the_results": {"notes": ["The relaxed crystal is itself among the listed phases, one from OQMD.", "No lower state came from starting with parallel spins."]}, "run_times": {"relaxation_and_ground_state": ["The learned potential PET-MAD, first guess at the structure, which DFT may not use (11 atoms): 11 s on 4 vCPUs (Intel Xeon).", "r²SCAN single point, 5 runs (11 atoms): from 10 s (6×6×6 k-mesh, light settings) to 19 s (8×8×8 k-mesh) on 4 vCPUs (AMD EPYC), summing to 75 s.", "r²SCAN relaxation (11 atoms, 6×6×6 k-mesh, 4 steps): 17 s on 4 vCPUs (AMD EPYC).", "r²SCAN single point with band energies (11 atoms, 6×6×6 k-mesh, bands at 50 k-points): 29 s on 4 vCPUs (AMD EPYC).", "Together these used 8.8 vCPU-minutes."]}}